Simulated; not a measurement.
{"material": "amorphous SiO₂/largely crystalline HfO₂ with an oxide layer of 75% Be and 25% Mg", "family": "dipole layers between amorphous silica and largely crystalline hafnia", "design": {"dopant": "Be", "codopant": "Mg", "share": 25}, "added_cations_1e14_per_cm2": {"Be": 5.44, "Mg": 1.81}, "method": "Learned potentials made this structure. NEP89 quenched the two films, and PET-MAD relaxed them, and then, with every mass set to 25 u, melted the middle of the stack at 5000 K, held it at 3200 K for 4.5 ps, cooled it to 1400 K in 9 ps and then to 100 K, and relaxed it. r²SCAN at 500 eV (PAW, Γ point, dipole correction) then relaxed it for up to 12 steps, towards 0.12 eV/Å. Atoms tagged 0 stayed where the potentials put them, and those tagged 2 moved as one body. The undoped stacks' and crystalline oxides' values were calculated beforehand in the DFT code, with the same PAW files. A threshold shift is the vacuum step of a blank, which is the same stack with a layer of HfO₂, less this stack's.", "check_against_measurements": "This method missed its check: for six elements, differences between mean shifts were 0.32 V off, where 0.25 was allowed and predicting no change gives 0.44. That supports a large change's direction, and not its size. The other quantities are unchecked. No measured shift was compared for Be.", "limits": "There is no silicon channel, gate metal or fixed charge, and the layer was put at the interface by hand. The potentials have no explicit long-range electrostatics. PET-MAD's energies favour large dipoles more than r²SCAN's do, so it probably exaggerates differences between layers. The slab's free faces can set its gap. The melt's height is fixed by an assumed volume for each oxide, which the added thickness mostly repeats.", "note": "This is one small glass. Its step scatters from glass to glass by 0.6 to 1.2 V, depending on the layer, so only the mean of many is a prediction. A state's shares are as the DFT code divides it among the atoms, and another division would give other shares.", "zero_of_the_shifts": "The blank only adds HfO₂ to HfO₂, which should shift nothing, yet its vacuum step lies 0.26 ± 0.05 V from that of the stack with no layer, for an unknown cause. So the zero of these shifts is unsure by about that much, and those from the blank were mostly more negative than the measured ones.", "threshold_shift_of_all_cells_V": {"mean": 0.016, "standard_error": 0.08, "cells": 127, "mean_from_the_stack_with_no_layer": 0.277}, "r2SCAN": {"vacuum_step_hafnia_less_silica_eV": -0.477, "slab_gap_eV": 3.188, "highest_filled_state_shares": {"O": 0.94, "Si": 0.03, "Hf": 0.0, "Be": 0.0, "Mg": 0.02}, "lowest_empty_state_shares": {"O": 0.54, "Si": 0.46, "Hf": 0.0, "Be": 0.0, "Mg": 0.0}, "threshold_shift_V": -1.163, "largest_force_left_eV_per_angstrom": 0.077, "dopants": {"Be": {"effective_coordination_number": 3.06, "oxygen_bond_angstrom": 1.553, "share_of_its_oxygens_on_Si": 0.67, "share_of_its_oxygens_on_Hf": 0.56}, "Mg": {"effective_coordination_number": 3.48, "oxygen_bond_angstrom": 1.984, "share_of_its_oxygens_on_Si": 0.86, "share_of_its_oxygens_on_Hf": 0.43}}, "Si_O_Si_bridges": 35, "oxygens_on_one_Si": 25, "O_O_bonds": 0}, "HSE06_on_that_structure": {"vacuum_step_hafnia_less_silica_eV": -0.534, "slab_gap_eV": 4.273}, "structure_from_the_learned_potentials": {"cell_angstrom": [10.5, 10.5, 27.0], "elements": "O O Si O Si O Si O O O O Si O Si O O Si O O O O O O Si O O O O Si O O O Si Si Si O O Si O O Si O Si O O Si Si O O Si O Si Si O Si Si O O O O O O O O O O O Si O O Si Si O O Hf Hf O O O Hf Hf O O O O Hf Hf O Hf O Hf Hf O O O O O O O Hf Hf O O O O O O O O O Hf Hf O O O Hf Hf O O Hf O Hf O O O O Hf O Hf Hf O Hf Hf O O O O O Hf O Hf O O O Be O Mg O Be Be O O Be O Mg O O Be O Be", "tags": "0000110011101101010100000011000010000101101100111010111101000110010010101112212211121221222121112122111121111221121212222122211122211222121212211111111111111111", "positions_angstrom": [[2.664, 7.051, 7.234], [5.564, 3.476, 7.705], [6.219, 0.589, 6.735], [2.446, 10.055, 8.645], [8.898, 7.166, 14.679], [4.548, 3.425, 10.152], [6.163, 3.412, 6.204], [1.375, 8.033, 5.201], [5.488, 4.206, 12.525], [6.903, 6.68, 9.811], [1.574, 4.382, 13.849], [8.824, 4.387, 7.022], [8.966, 8.375, 13.59], [8.938, 4.89, 12.872], [7.292, 1.156, 7.847], [3.294, 7.842, 12.289], [5.41, 6.345, 5.711], [3.868, 7.16, 9.604], [6.736, 7.254, 5.402], [0.943, 1.944, 12.211], [0.376, 8.959, 7.452], [8.032, 5.595, 7.702], [9.531, 3.603, 8.263], [0.558, 3.048, 8.285], [3.46, 4.846, 8.283], [6.916, 9.828, 6.0], [3.408, 2.655, 12.561], [8.016, 5.918, 12.071], [0.179, 8.973, 5.854], [4.008, 6.889, 5.017], [3.392, 2.081, 8.305], [5.607, 4.732, 5.387], [3.984, 4.998, 15.527], [7.649, 8.38, 6.192], [3.836, 6.4, 8.161], [9.908, 4.815, 5.882], [5.872, 1.86, 5.738], [10.358, 2.661, 11.111], [5.21, 6.528, 7.309], [1.144, 8.169, 9.914], [0.992, 0.901, 13.532], [7.77, 8.082, 7.803], [4.43, 7.657, 11.074], [9.588, 6.686, 9.362], [9.162, 8.438, 5.555], [3.307, 0.58, 7.683], [8.062, 6.8, 8.748], [9.939, 4.042, 11.9], [3.173, 5.111, 11.692], [0.934, 4.253, 5.776], [2.585, 5.357, 16.315], [4.21, 3.451, 8.569], [4.176, 3.792, 11.681], [7.111, 9.498, 12.522], [1.452, 8.86, 8.573], [5.743, 10.232, 11.858], [0.987, 2.714, 5.155], [9.654, 5.876, 14.014], [1.383, 4.032, 7.306], [1.86, 5.415, 5.143], [4.829, 0.07, 7.431], [0.914, 2.999, 9.861], [9.24, 8.586, 11.024], [2.594, 0.757, 6.228], [7.766, 3.491, 6.223], [0.111, 5.07, 16.494], [0.278, 0.039, 5.347], [2.464, 6.873, 5.613], [5.081, 9.106, 10.859], [0.528, 1.597, 7.536], [10.278, 7.462, 10.606], [1.073, 1.298, 6.006], [4.935, 0.178, 18.287], [7.383, 6.974, 15.154], [9.118, 5.223, 17.866], [2.426, 8.672, 21.562], [0.956, 8.675, 20.169], [6.174, 1.014, 11.078], [8.926, 8.684, 19.962], [2.428, 1.67, 21.562], [1.234, 6.942, 16.506], [9.743, 2.419, 15.983], [9.831, 7.695, 15.944], [1.28, 10.424, 21.983], [8.152, 3.816, 13.802], [2.427, 5.168, 21.56], [10.344, 3.422, 20.447], [5.316, 5.315, 16.414], [7.68, 5.174, 21.547], [3.725, 6.921, 21.932], [5.09, 6.923, 20.457], [9.287, 1.598, 17.863], [3.724, 10.422, 21.937], [9.949, 3.406, 18.417], [5.483, 6.689, 11.88], [4.692, 10.372, 13.148], [8.927, 1.673, 19.965], [7.516, 4.162, 16.957], [0.959, 5.171, 20.164], [5.088, 10.423, 20.459], [6.032, 7.31, 16.727], [5.012, 8.773, 15.556], [6.836, 8.961, 17.653], [7.744, 6.718, 17.788], [3.672, 8.677, 19.976], [3.766, 3.42, 15.371], [4.147, 5.91, 14.175], [6.91, 1.208, 14.712], [8.3, 9.832, 15.997], [6.202, 8.674, 20.163], [5.091, 3.422, 20.456], [1.382, 3.564, 15.88], [1.988, 2.421, 17.355], [6.204, 1.671, 20.17], [2.0, 7.488, 14.619], [10.345, 6.923, 20.445], [8.843, 8.553, 17.719], [8.977, 6.926, 21.915], [6.534, 10.421, 21.981], [7.679, 8.674, 21.548], [8.93, 5.175, 19.962], [8.257, 10.272, 14.123], [1.28, 3.423, 21.983], [8.975, 10.426, 21.925], [3.676, 1.67, 19.976], [7.418, 1.537, 17.267], [3.843, 1.864, 17.758], [4.785, 7.205, 18.304], [7.682, 1.672, 21.552], [10.342, 10.426, 20.449], [3.724, 3.418, 21.932], [6.132, 0.042, 16.604], [2.002, 6.127, 12.953], [6.204, 5.174, 20.162], [6.535, 3.426, 21.978], [1.282, 6.92, 21.978], [9.978, 10.281, 18.25], [8.975, 3.424, 21.918], [3.49, 8.915, 14.067], [3.676, 5.169, 19.976], [7.899, 2.849, 15.441], [0.958, 1.674, 20.167], [6.536, 6.925, 21.976], [2.353, 8.09, 17.521], [5.101, 5.601, 12.964], [10.27, 6.977, 18.295], [7.523, 1.386, 9.727], [1.716, 1.998, 14.495], [6.833, 6.212, 11.21], [1.989, 3.012, 13.146], [5.096, 3.336, 18.21], [9.156, 1.758, 10.681], [5.986, 4.27, 17.383], [4.447, 1.026, 15.996], [4.17, 1.78, 14.192], [0.525, 6.627, 11.755], [9.96, 0.574, 13.787], [3.524, 8.088, 18.478], [1.994, 10.149, 13.642], [8.304, 8.5, 12.169]]}, "structure_after_r2SCAN": {"cell_angstrom": [10.5, 10.5, 27.0], "elements": "O O Si O Si O Si O O O O Si O Si O O Si O O O O O O Si O O O O Si O O O Si Si Si O O Si O O Si O Si O O Si Si O O Si O Si Si O Si Si O O O O O O O O O O O Si O O Si Si O O Hf Hf O O O Hf Hf O O O O Hf Hf O Hf O Hf Hf O O O O O O O Hf Hf O O O O O O O O O Hf Hf O O O Hf Hf O O Hf O Hf O O O O Hf O Hf Hf O Hf Hf O O O O O Hf O Hf O O O Be O Mg O Be Be O O Be O Mg O O Be O Be", "tags": "0000110011101101010100000011000010000101101100111010111101000110010010101112212211121221222121112122111121111221121212222122211122211222121212211111111111111111", "positions_angstrom": [[2.664, 7.051, 7.234], [5.564, 3.476, 7.705], [6.219, 0.589, 6.735], [2.446, 10.055, 8.645], [8.894, 7.021, 14.542], [4.603, 3.396, 10.131], [6.163, 3.412, 6.204], [1.375, 8.033, 5.201], [5.469, 4.111, 12.548], [6.936, 6.71, 9.809], [1.582, 4.22, 13.764], [8.824, 4.387, 7.022], [8.913, 8.241, 13.468], [8.953, 4.756, 12.778], [7.292, 1.156, 7.847], [3.297, 7.733, 12.264], [5.41, 6.345, 5.711], [3.845, 7.105, 9.606], [6.736, 7.254, 5.402], [0.971, 1.8, 12.115], [0.376, 8.959, 7.452], [8.032, 5.595, 7.702], [9.531, 3.603, 8.263], [0.558, 3.048, 8.285], [3.46, 4.846, 8.283], [6.916, 9.828, 6.0], [3.43, 2.519, 12.487], [8.013, 5.746, 11.968], [0.179, 8.973, 5.854], [4.008, 6.889, 5.017], [3.392, 2.081, 8.305], [5.607, 4.732, 5.387], [3.957, 4.824, 15.449], [7.649, 8.38, 6.192], [3.836, 6.4, 8.161], [9.908, 4.815, 5.882], [5.872, 1.86, 5.738], [10.395, 2.548, 11.056], [5.21, 6.528, 7.309], [1.176, 8.153, 9.903], [0.964, 0.756, 13.425], [7.77, 8.082, 7.803], [4.426, 7.577, 11.061], [9.632, 6.662, 9.286], [9.162, 8.438, 5.555], [3.307, 0.58, 7.683], [8.086, 6.804, 8.736], [9.978, 3.922, 11.833], [3.169, 5.001, 11.642], [0.934, 4.253, 5.776], [2.554, 5.173, 16.23], [4.21, 3.451, 8.569], [4.183, 3.703, 11.661], [7.081, 9.373, 12.386], [1.45, 8.866, 8.571], [5.716, 10.133, 11.773], [0.987, 2.714, 5.155], [9.701, 5.763, 13.87], [1.383, 4.032, 7.306], [1.86, 5.415, 5.143], [4.829, 0.07, 7.431], [0.952, 2.96, 9.839], [9.271, 8.534, 10.948], [2.594, 0.757, 6.228], [7.766, 3.491, 6.223], [0.061, 4.909, 16.331], [0.278, 0.039, 5.347], [2.464, 6.873, 5.613], [5.05, 9.022, 10.774], [0.528, 1.597, 7.536], [10.318, 7.408, 10.546], [1.073, 1.298, 6.006], [4.904, -0.033, 18.127], [7.385, 6.745, 14.995], [9.093, 5.033, 17.714], [2.397, 8.47, 21.396], [0.927, 8.473, 20.002], [6.159, 0.938, 11.031], [8.898, 8.481, 19.795], [2.399, 1.468, 21.395], [1.216, 6.774, 16.399], [9.707, 2.254, 15.83], [9.821, 7.554, 15.804], [1.251, 10.222, 21.816], [8.177, 3.679, 13.704], [2.398, 4.966, 21.393], [10.315, 3.22, 20.28], [5.3, 5.129, 16.32], [7.652, 4.972, 21.38], [3.696, 6.719, 21.766], [5.061, 6.721, 20.29], [9.266, 1.411, 17.706], [3.695, 10.22, 21.771], [9.937, 3.215, 18.247], [5.483, 6.595, 11.847], [4.672, 10.236, 13.061], [8.898, 1.471, 19.798], [7.486, 3.968, 16.851], [0.93, 4.969, 19.997], [5.059, 10.22, 20.292], [6.036, 7.121, 16.582], [5.042, 8.606, 15.428], [6.829, 8.776, 17.51], [7.739, 6.542, 17.63], [3.644, 8.474, 19.81], [3.786, 3.246, 15.257], [4.113, 5.794, 14.134], [6.845, 1.085, 14.534], [8.252, 9.654, 15.826], [6.173, 8.472, 19.996], [5.062, 3.22, 20.289], [1.322, 3.384, 15.777], [1.95, 2.231, 17.227], [6.176, 1.469, 20.003], [1.971, 7.346, 14.526], [10.317, 6.721, 20.278], [8.824, 8.382, 17.57], [8.948, 6.724, 21.748], [6.505, 10.219, 21.814], [7.65, 8.472, 21.381], [8.901, 4.973, 19.795], [8.22, 10.147, 13.984], [1.251, 3.221, 21.816], [8.947, 10.224, 21.758], [3.647, 1.468, 19.809], [7.41, 1.34, 17.091], [3.801, 1.658, 17.605], [4.767, 7.027, 18.136], [7.653, 1.47, 21.386], [10.313, 10.224, 20.283], [3.696, 3.216, 21.765], [6.088, -0.16, 16.461], [1.975, 5.987, 12.898], [6.176, 4.972, 19.995], [6.506, 3.224, 21.811], [1.254, 6.718, 21.811], [9.956, 10.095, 18.08], [8.946, 3.222, 21.751], [3.448, 8.804, 14.02], [3.647, 4.967, 19.809], [7.86, 2.689, 15.316], [0.929, 1.472, 20.001], [6.507, 6.723, 21.809], [2.364, 7.959, 17.345], [5.104, 5.52, 12.956], [10.261, 6.789, 18.134], [7.54, 1.306, 9.717], [1.67, 1.836, 14.406], [6.832, 6.144, 11.167], [2.023, 2.844, 13.105], [5.072, 3.111, 18.047], [9.206, 1.643, 10.6], [5.959, 4.075, 17.264], [4.39, 0.809, 15.841], [4.356, 1.662, 14.053], [0.539, 6.527, 11.664], [9.921, 0.453, 13.65], [3.528, 7.934, 18.31], [1.935, 9.986, 13.519], [8.288, 8.41, 12.045]]}, "run_times": ["melt and quench of 2 cells with the learned potential PET-MAD, 64 runs (160 atoms): 1,995 to 9,053 s each on 4 vCPUs (AMD EPYC, Intel Xeon).", "r²SCAN relaxation, 128 runs (160 atoms): 138 to 1,126 s each on 16 vCPUs (AMD EPYC, Intel Xeon).", "HSE06 single point, 4 runs (160 atoms): 583 to 738 s each on 16 vCPUs (Intel Xeon)."]}